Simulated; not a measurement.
{"formula": "(H3O)Ga(H5O2)F5·2H2O", "space_group": "Pc", "property": "band gap", "method": {"name": "HSE06, without phonons or spin–orbit coupling, but for the values that name the coupling", "program": "dft"}, "notes": ["Coordinates of k are in the reciprocal axes of the conventional cell."], "structure": {"cell": {"a": 7.812, "b": 3.818, "c": 13.468, "beta": 108.34}, "sites": [["Ga", "2a", -0.0009, 0.0123, -0.0009], ["O", "2a", 0.1474, 0.3904, 0.7833], ["O", "2a", 0.4631, 0.3197, 0.167], ["O", "2a", 0.4977, 0.3601, 0.504], ["O", "2a", 0.5264, 0.314, 0.8242], ["O", "2a", 0.8444, 0.3942, 0.2145], ["H", "2a", 0.1669, 0.2294, 0.7304], ["H", "2a", 0.166, 0.2516, 0.8482], ["H", "2a", 0.3406, 0.2122, 0.1508], ["H", "2a", 0.3926, 0.204, 0.4806], ["H", "2a", 0.4759, 0.451, 0.1043], ["H", "2a", 0.4921, 0.4812, 0.2369], ["H", "2a", 0.5146, 0.4329, 0.8864], ["H", "2a", 0.6059, 0.2122, 0.5228], ["H", "2a", 0.6481, 0.2122, 0.8435], ["H", "2a", 0.8295, 0.2518, 0.1507], ["H", "2a", 0.8305, 0.2322, 0.269], ["H", "2a", 0.9958, 0.5051, 0.2488], ["F", "2a", 0.0015, 0.4849, 0.5007], ["F", "2a", 0.163, 0.0213, 0.1359], ["F", "2a", 0.1989, 0.0236, 0.9494], ["F", "2a", 0.8024, 0.018, 0.0507], ["F", "2a", 0.8407, 0.02, 0.8626]], "relaxed_in": "r²SCAN+rVV10", "starting_structure": "a guess, made by putting other elements into another crystal's structure, and relaxing or resizing it with learned potentials"}, "values": {"band_gap_eV": 7.75, "gap_type": "indirect", "valence_top_at": "zone-boundary point k = (0.5, 0.5, 0)", "conduction_bottom_at": "Γ", "least_direct_gap_eV": 7.83, "least_direct_gap_at": "Γ", "band_gap_with_spin_orbit_eV": 7.75}, "ground_state": {"method": "r²SCAN+rVV10", "program": "dft", "energy_above_hull_meV_per_atom": 2, "band_gap_eV": 6.32, "magnetic_order": "none"}, "notes_on_the_results": {"notes": ["Spin–orbit coupling doesn't change the gap in r²SCAN on this structure, and so is taken not to change HSE06's."], "on_the_method": {"known_error": "In our tests on 19 crystals other than halides to which it gave over 6 eV, HSE06 missed the measured gap, mostly an edge of absorption, by 0.65 eV on average, and was usually too narrow."}}, "run_times": {"this_property": ["HSE06 single point with band energies (46 atoms, 18 k-points, bands at 6 k-points): 34 s on 16 vCPUs (Intel Xeon).", "r²SCAN single point (46 atoms, 24 k-points): 19 s on 4 vCPUs (Intel Xeon).", "r²SCAN single point (46 atoms, 120 k-points): 15 s on 16 vCPUs (AMD EPYC).", "r²SCAN single point with band energies, 2 runs (46 atoms, 24 k-points): 10 s (bands at 10 k-points) and 32 s (bands at 69 k-points) on 16 vCPUs (Intel Xeon).", "r²SCAN+SOC single point with band energies (46 atoms, 24 k-points, with a search for the band edges over many further k-points): 3.2 min on 16 vCPUs (Intel Xeon).", "Together these used 76 vCPU-minutes.", "Of these, the runs added for a study of the band edges with spin–orbit coupling (methods run: r²SCAN, r²SCAN+SOC) used 67 vCPU-minutes.", "A calculation may also rest on runs that weren't added for it."]}}